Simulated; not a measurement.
{"formula": "Tb2PtAl6Si4", "space_group": "R-3m", "property": "plasma frequency and Fermi velocity", "method": {"name": "r²SCAN", "program": "Our DFT code and BoltzTraP2 26.3.1", "known_error": "In our tests on 28 metals, its plasma frequencies missed the measured ones by 13% in the median and were mostly too high, most of all in the magnets Fe and FeSn, at 1.7 and 2.6 times the measured."}, "notes": ["BoltzTraP2 interpolated the bands from 1633 irreducible k-points. The sums over the Fermi surface are at 300 K, without spin–orbit coupling. The plasma frequency is Drude's, unscreened. All electrons are taken to have one mean free path λ, which isn't calculated. Correlations that make electrons heavier are left out.", "The remaining notes are on the crystal's structure and ground state.", "Tb is calculated as trivalent, with its 4f electrons held in the core, so their moment and levels are left out. Its PAW file is pslibrary's, regenerated with an added f projector that was set by agreement with VASP.", "The ground state's values with spin–orbit coupling are our DFT code's without it, plus the changes that VASP finds in r²SCAN, since our DFT code can't add it with our PAW files that hold 4f electrons in the core."], "values": {"plasma_frequency_eV": 3.95, "rms_fermi_velocity_1e5_m_per_s": 7.33, "resistivity_times_mean_free_path_1e-16_ohm_m2": 24.3, "lowest_plasma_frequency_eV": 1.93, "highest_plasma_frequency_eV": 4.64, "resistivity_times_mean_free_path_along_best_axis_1e-16_ohm_m2": 17.8, "resistivity_times_mean_free_path_along_worst_axis_1e-16_ohm_m2": 87.4}, "structure": {"cell": {"a": 4.15, "c": 50.931}, "sites": [["Tb", "6c", 0, 0, 0.4336], ["Pt", "3a", 0, 0, 0], ["Al", "6c", 0, 0, 0.0496], ["Al", "6c", 0, 0, 0.1848], ["Al", "6c", 0, 0, 0.3183], ["Si", "6c", 0, 0, 0.1352], ["Si", "6c", 0, 0, 0.2665]], "relaxed_in": "r²SCAN", "starting_structure": "a measured one from the Crystallography Open Database"}, "ground_state": {"method": "r²SCAN", "program": "our DFT code", "energy_above_hull_meV_per_atom": 0, "magnetic_order_without_4f_moments": "none"}, "notes_on_the_results": {"notes": ["The plasma frequency is 4.64 eV in the ab plane and 1.93 along c, with a root mean square of 3.95. On their own k-mesh, these sums have 0.22 states per eV and atom at the Fermi level.", "The resistivity times λ is 17.8 × 10⁻¹⁶ Ω m² in the ab plane and 87.4 along c, with a harmonic mean of 24.3."]}, "run_times": {"this_property": ["Our DFT code, r²SCAN single point with band energies, 9 runs (13 atoms, 200 k-points): from 8 s (bands at 40 k-points) to 35 s (bands at 1,633 k-points) on 16 vCPUs (AMD EPYC), summing to 2.5 min.", "BoltzTraP2, band interpolation and Boltzmann transport, 5 runs (13 atoms): from 5 s (5 bands, 40 irreducible k-points) to 18 s (5 bands, 1,633 irreducible k-points) on 4 vCPUs (AMD EPYC), summing to 41 s.", "Together these used 43 vCPU-minutes."]}}